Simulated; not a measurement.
{"formula": "TiGaAl2", "space_group": "P4/mmm", "property": "orbital make-up of the electronic states", "method": {"name": "r²SCAN, with Löwdin's projections of the states", "program": "our DFT code", "known_error": "In our tests on 61 crystals, our DFT code and VASP agreed within 0.05 eV on a centre and 1 point on a share nine times in ten, but another choice of orbitals often changes a share by 10 to 60% of itself, and typically moves a centre by 0.1 eV, or by 0.3 for an early metal's d and 0.7 for a metal's p."}, "notes": ["Our DFT code projects the states on free atoms' orbitals, made orthogonal by Löwdin's method, and our own script averages over energy, so counts and shares are approximate.", "A shell's centre is the mean energy of the middle 80% of its filled states, over all its element's atoms, and its marks are the means around their 10% and 90% points. Its count includes its share of the bonds, so a formally empty shell has one too.", "Energies are from the Fermi level, and states are counted down to −17 eV. A shell may have gaps between its marks, so its centre is a mean and needn't be a level. Weight in a distant band can pull a mark far out, and the centre too.", "Densities of states are of both spins, and are converged to about 5%, except beside narrow peaks and in dips. Those at the Fermi level are averaged over about 0.1 eV, so beside a steep edge they take in its tail.", "The rest of the states lies in shells that aren't named, such as most elements' outer s, or in no orbital, as between the atoms. Most metals' empty p shells aren't projected on, so their neighbours' counts and shares take in part of that weight."], "caution": "The crystal's structure or ground state is in some doubt; see the notes after the results.", "values": {"filled_shells": {"Ti 3d": {"electrons_per_atom": 3.2, "centre_eV": -2.2, "lower_mark_eV": -5.3, "upper_mark_eV": -0.3}, "Ga 4s": {"electrons_per_atom": 1.0, "centre_eV": -7.51, "lower_mark_eV": -10.7, "upper_mark_eV": -3.1}, "Ga 4p": {"electrons_per_atom": 2.3, "centre_eV": -4.35, "lower_mark_eV": -8.5, "upper_mark_eV": -1.5}, "Al 3p": {"electrons_per_atom": 2.1, "centre_eV": -4.57, "lower_mark_eV": -9.3, "upper_mark_eV": -1.5}}, "states_at_the_fermi_level_per_eV_per_atom": 0.56, "mean_states_per_eV_per_atom_in_ranges_from_the_fermi_level": {"−1.5 to 0 eV": 0.32, "−0.3 to 0 eV": 0.44, "0 to 0.3 eV": 0.64, "0 to 1.5 eV": 0.82}, "shares_at_the_fermi_level_percent": {"Ti 3d": 61, "Al 3p": 12, "Ga 4p": 11, "Ga 4s": 2, "the rest": 12}, "states_at_the_fermi_level_per_eV_per_atom_of_its_element": {"Ti 3d": 1.38, "Ga 4s": 0.053, "Ga 4p": 0.26, "Al 3p": 0.14}}, "structure": {"cell": {"a": 3.955, "c": 3.91}, "sites": [["Ti", "1a", 0, 0, 0], ["Ga", "1c", 0.5, 0.5, 0], ["Al", "2e", 0, 0.5, 0.5]], "relaxed_in": "r²SCAN", "starting_structure": "a calculated one from the Alexandria database"}, "ground_state": {"method": "r²SCAN", "program": "our DFT code", "energy_above_hull_meV_per_atom": 48, "magnetic_order": "none"}, "notes_on_the_results": {"notes": ["Within 1.5 eV of the Fermi level the density of states, per eV and atom and averaged over about 0.1 eV, is highest (1.41) at +1.25 eV. It stays above half of that from +0.73 to +1.48 eV. Within 1.5 eV of the Fermi level it is lowest (0.24) at −0.45 eV.", "The remaining notes are on the crystal's structure and ground state.", "The crystal lies 48 meV per atom above another structure of this formula, one from OQMD in space group I4/mmm."]}, "run_times": {"this_property": ["Our DFT code, r²SCAN single point with density of states (4 atoms, 9×9×9 k-mesh, 17×17×17 k-mesh for the density of states): 21 s on 4 vCPUs (Intel Xeon)."]}}